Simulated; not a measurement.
{"formula": "Ra2LaBiO6", "space_group": "R-3", "property": "relaxed structure and formation energy", "method": {"name": "r²SCAN", "program": "dft", "known_error": "On oxides and halides in our tests, it missed measured formation enthalpies by 0.07 eV per atom and volumes by 1% on average."}, "notes": ["A learned potential took the relaxation's first steps, and DFT finished it. No distortion of lower symmetry was looked for, except any that an order of spins or orbitals brings, so the crystal may be unstable against one.", "The values with spin–orbit coupling rest on a further run, with no atom moved. All the others leave it out. In our tests on four compounds of Pb, formation energies lay 0.12 eV per atom below measured enthalpies on average without the coupling, and 0.03 below with it.", "The hull is built from a list of measured and predicted phases of these elements, in the same method. Most of those were relaxed by a learned potential and then loosely by DFT, which in a few left the potential's cell as it was.", "Without spin–orbit coupling, which lowers free atoms of Tl, Pb, Bi and Po, the cohesive energy is too high.", "The formation energy is relative to bcc Ra, double hcp La, rhombohedral Bi and O₂ molecules.", "Nearly all the compounds of Ra from which the hull is built are copies of like elements' compounds, so a missing competing phase is likelier than usual.", "Radium has no stable isotope, so this crystal is radioactive.", "The gap in r²SCAN is typically 20 to 30% too narrow, by our tests."], "values": {"formation_energy_eV_per_atom": -2.55, "energy_above_hull_meV_per_atom": 0, "cohesive_energy_eV_per_atom": 5.17, "band_gap_eV": 2.74, "gap_is_direct": true, "least_direct_gap_eV": 2.74, "density_g_per_cm3": 8.45, "volume_Å3_per_atom": 17.61, "magnetic_order": "none", "formation_energy_with_spin_orbit_eV_per_atom": -2.502, "band_gap_with_spin_orbit_eV": 2.67, "least_direct_gap_with_spin_orbit_eV": 2.79, "dimensions_of_bonding": 3, "is_polar": false, "nearest_neighbours_Å": {"Bi–O": 2.11, "La–O": 2.36, "Ra–O": 2.9}, "neighbours": {"Ra": "12 O at 2.90 to 3.41 Å [RaO₁₂ cuboctahedron]", "La": "6 O at 2.36 Å [LaO₆ octahedron]", "Bi": "6 O at 2.11 Å [BiO₆ octahedron]", "O": "1 Bi at 2.11 Å, 1 La at 2.36 Å and 4 Ra at 2.90 to 3.41 Å"}, "shortest_distances_of_other_pairs_Å": {"Ra–Bi": 3.82, "Ra–La": 3.85}, "lowest_mixture_of_other_formulas": [{"formula": "Ra8Bi4O17", "space_group": "Cm", "share_of_atoms": 0.483, "formation_energy_eV_per_atom": -2.089, "structure_is_by_analogy": true}, {"formula": "La2O3", "space_group": "P-3m1", "share_of_atoms": 0.25, "formation_energy_eV_per_atom": -3.683, "structure_is_from": "the Materials Project"}, {"formula": "RaBiO3", "space_group": "R-3", "share_of_atoms": 0.167, "formation_energy_eV_per_atom": -1.94, "structure_is_by_analogy": true}, {"formula": "RaO2", "space_group": "I4/mmm", "share_of_atoms": 0.1, "formation_energy_eV_per_atom": -1.966, "structure_is_by_analogy": true}], "energy_above_that_mixture_meV_per_atom": -100}, "structure": {"cell": {"a": 6.308, "c": 15.329}, "sites": [["Ra", "6c", 0, 0, 0.2509], ["La", "3a", 0, 0, 0], ["Bi", "3b", 0, 0, 0.5], ["O", "18f", 0.0203, 0.4697, 0.246]], "relaxed_in": "r²SCAN", "before_relaxation": {"source": "a guess, made by putting other elements into another crystal's structure, with its cell estimated from like compounds, by learned potentials and a fit to DFT's volumes", "space_group": "R-3", "cell": {"a": 6.353, "c": 15.378}, "sites": [["Ra", "6c", 0, 0, 0.251], ["La", "3a", 0, 0, 0], ["Bi", "3b", 0, 0, 0.5], ["O", "18f", 0.0194, 0.4547, 0.247]]}}, "notes_on_the_results": {"notes": ["Through its 12 O, Ra shares faces with 6 Ra, 4 La and 4 Bi, and corners with 12 Ra. Through its 6 O, La shares faces with 8 Ra, and corners with 6 Bi. Through its 6 O, Bi shares faces with 8 Ra, and corners with 6 La.", "Another structure of this formula, one built by analogy with a form of Ba₂LaBiO₆, in space group C2/m, is level with the crystal, and has nearly the same volume.", "The relaxed crystal is itself among the listed phases, one built by analogy with a form of Ba₂LuBiO₆.", "No moments survive from a start with parallel spins.", "The band gap is direct, at the zone-boundary point k = (0, 0.5, 1). The valence bands are as high at a point near k = (0.29, 0, 1.14), to within 0.01 eV. Here k is in the reciprocal axes of the conventional cell."]}, "run_times": {"relaxation_and_ground_state": ["The learned potential PET-MAD, first guess at the structure, which DFT may not use (10 atoms): 9 s on 4 vCPUs (AMD EPYC).", "r²SCAN single point, 3 runs (10 atoms): from 6 s (50 k-points) to 16 s (4×4×4 k-mesh, spin-polarised) on 4 vCPUs (Intel Xeon), summing to 33 s.", "r²SCAN relaxation (10 atoms, 4×4×4 k-mesh, 6 steps): 28 s on 4 vCPUs (Intel Xeon).", "r²SCAN single point with band energies, 2 runs (10 atoms, 4×4×4 k-mesh): 14 s (bands at 81 k-points) and 19 s (bands at 64 k-points) on 4 vCPUs (Intel Xeon).", "r²SCAN+SOC single point with band energies (10 atoms, 50 k-points, bands at 9 k-points): 9 s on 16 vCPUs (AMD EPYC).", "Together these used 9.3 vCPU-minutes."]}}